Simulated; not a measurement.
{"formula": "ScNiRuP2", "space_group": "I-4m2", "property": "Mössbauer parameters", "of": {"nucleus": "99Ru"}, "method": {"name": "r²SCAN", "program": "dft", "known_error": "In our tests its isomer shifts missed 11 measured ones by 0.06 mm/s on average, of a range of 1.9."}, "notes": ["The parameters are for atoms at rest. Velocities are for the γ ray of 89.4 keV. The coupling is eQVzz, for the excited level's tabulated quadrupole moment Q of +231 mb (Stone, IAEA, INDC(NDS)-0833, 2021).", "The hyperfine field rests on the calculated magnetic order, leaves out its orbital and dipolar parts, which can be as large, and isn't given as a value. In our tests on two oxides, with parallel spins, it was 0.9 and 2.9 times the measured one.", "The isomer shift is against Ru metal, from the density at the nucleus by a straight line that is fitted to the measured shifts of 11 sites. Four of those are complex ions, which we calculated in salts of our own choice. We haven't compared this nucleus's calculated couplings with measured ones.", "The gradients are those of the magnetic state, whose order, uneven filling of the orbitals or slight distortion can give a site a gradient or an asymmetry that the structure's symmetry forbids."], "caution": "The crystal's structure or ground state is in some doubt; see the notes after the results.", "structure": {"cell": {"a": 3.774, "c": 9.636}, "sites": [["Sc", "2a", 0, 0, 0], ["Ni", "2c", 0, 0.5, 0.25], ["Ru", "2d", 0, 0.5, 0.75], ["P", "4e", 0, 0, 0.3865]], "relaxed_in": "r²SCAN", "starting_structure": "a calculated one from the Open Quantum Materials Database"}, "values": {"sites": {"Ru": {"isomer_shift_mm_per_s": -0.42, "quadrupole_coupling_mm_per_s": -0.03, "Vzz_1e21_V_per_m2": -0.44, "asymmetry": 0, "Vzz_axis": "along c", "contact_hyperfine_field_T": null}}}, "ground_state": {"method": "r²SCAN", "program": "dft", "energy_above_hull_meV_per_atom": 90, "magnetic_order": "ferromagnetic", "kind_of_order_is_decided_in_this_method": false}, "notes_on_the_results": {"notes": ["At Ru the calculation gives a contact hyperfine field of −3.2 T, counted as positive along the crystal's net spin moment.", "By Löwdin's projections, Ru's d orbitals hold 7.65 electrons, and dxy + dx²−y² − (dxz + dyz)/2 − dz² is +0.03, with z along the axis of Vzz. These counts move charge from anions to cations, so they compare only between sites with like neighbours, and to about 0.03 electron. A positive imbalance makes Vzz more positive, but uneven p orbitals, which aren't counted, often outweigh it.", "The remaining notes are on the crystal's structure and ground state.", "The magnetic order is undecided, since the lowest states are too close to rank with confidence. DFT often gives a metal weak moments that the real one lacks, so this one's may not be real."]}, "run_times": {"this_property": ["r²SCAN single point with electric field gradients (5 atoms, 5,400 k-points, spin-polarised): 71 s on 16 vCPUs (AMD EPYC).", "r²SCAN single point with electric field gradients (5 atoms, 3,087 k-points, spin-polarised): 1.8 min on 4 vCPUs (AMD EPYC).", "r²SCAN single point (5 atoms, 1,600 k-points, spin-polarised): 59 s on 4 vCPUs (AMD EPYC).", "Together these used 30 vCPU-minutes."]}}